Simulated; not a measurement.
{"formula": "LaMg7", "space_group": "P-6m2", "property": "orbital make-up of the electronic states", "method": {"name": "r²SCAN, with Löwdin's projections of the states", "program": "our DFT code", "known_error": "In our tests on 61 crystals, our DFT code and VASP agreed within 0.05 eV on a centre and 1 point on a share nine times in ten, but another choice of orbitals often changes a share by 10 to 60% of itself, and typically moves a centre by 0.1 eV, or by 0.3 for an early metal's d and 0.7 for a metal's p."}, "notes": ["Our DFT code projects the states on free atoms' orbitals, made orthogonal by Löwdin's method, and our own script averages over energy, so counts and shares are approximate.", "A shell's centre is the mean energy of the middle 80% of its filled states, over all its element's atoms, and its marks are the means around their 10% and 90% points. Its count includes its share of the bonds, so a formally empty shell has one too.", "Energies are from the Fermi level, and states are counted down to −12 eV, or −17 for La 5d. A shell may have gaps between its marks, so its centre is a mean and needn't be a level. Weight in a distant band can pull a mark far out, and the centre too.", "Densities of states are of both spins, and are converged to about 5%, except beside narrow peaks and in dips. Those at the Fermi level are averaged over about 0.1 eV, so beside a steep edge they take in its tail.", "The d shell of La is wide enough to take in part of the neighbours' states, so its weight in the filled states and at the Fermi level can be too high.", "The f shell of La is empty in the free atom, so its count is mixed in from other states, and its weight in the filled states and at the Fermi level depends much on the projection."], "caution": "Some of these results are doubtful; see the notes after them.", "structure": {"cell": {"a": 6.74, "c": 5.197}, "sites": [["La", "1a", 0, 0, 0], ["Mg", "1d", "1/3", "2/3", 0.5], ["Mg", "3j", 0.5059, 0.4941, 0], ["Mg", "3k", 0.8252, 0.1748, 0.5]], "relaxed_in": "r²SCAN", "starting_structure": "a calculated one from the Alexandria database"}, "values": {"filled_shells": {"La 5d": {"electrons_per_atom": 3.6, "centre_eV": -1.34, "lower_mark_eV": -3.2, "upper_mark_eV": -0.3}, "La 4f": {"electrons_per_atom": 0.1, "centre_eV": -0.84, "lower_mark_eV": -2.3, "upper_mark_eV": -0.1}}, "states_at_the_fermi_level_per_eV_per_atom": 0.67, "mean_states_per_eV_per_atom_in_ranges_from_the_fermi_level": {"−1.5 to 0 eV": 0.54, "−0.3 to 0 eV": 0.43, "0 to 0.3 eV": 0.72, "0 to 1.5 eV": 0.6}, "shares_at_the_fermi_level_percent": {"La 5d": 40, "La 4f": 2, "the rest": 58}, "states_at_the_fermi_level_per_eV_per_atom_of_its_element": {"La 5d": 2.13, "La 4f": 0.12}}, "ground_state": {"method": "r²SCAN", "program": "our DFT code", "energy_above_hull_meV_per_atom": 130, "magnetic_order": "none"}, "notes_on_the_results": {"notes": ["Within 1.5 eV of the Fermi level the density of states, per eV and atom and averaged over about 0.1 eV, is highest (0.74) at +0.10 eV. Within 1.5 eV of the Fermi level it is lowest (0.28) at −0.25 eV.", "The rest of the states lies in shells that aren't named, such as most elements' outer s, or in no orbital, as between the atoms. At the Fermi level it is so large that the named shells are a poor description. Most metals' empty p shells aren't projected on, so their neighbours' counts and shares take in part of that weight."]}, "run_times": {"this_property": ["Our DFT code, r²SCAN single point with density of states (8 atoms, 252 k-points, 1,573-point k-mesh for the density of states, spin-polarised): 24 s on 16 vCPUs (AMD EPYC)."]}}